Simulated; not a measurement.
{"material": "amorphous Si₄₅H₄₀N₁₅ at 2.065 g/cm³", "nominal_atomic_percent": {"H": 40.0, "N": 15.0, "Si": 45.0}, "how_its_cells_were_made": "Learned potentials (NEPs) cooled 6 melts of about 140 atoms (starting temperature 2700 to 3100 K) at 5.9 to 27 K/ps, at the stated density. Of several coolings of each, the amorphous one of lowest energy was annealed by the learned potential PET-MAD. The amorphous ones were 3 from NEP89 and 3 from the NEP fitted to PBEsol. VASP, in r²SCAN+rVV10 without spin, then relaxed each glass's atoms at 0 K. Springs hindered gas molecules from forming while it was hot. The density is an input. So fast a quench leaves far more dangling bonds than a real film has, and the composition may really crystallise or unmix.", "cells": 6, "density": {"method": "It's an input.", "g_per_cm3": 2.06}, "pressure": {"method": "The static pressure at that density, in r²SCAN+rVV10 by our DFT code.", "known_error": "It was within 1.5 GPa of VASP's in 19 films. It depends on the quench, and isn't a prediction of a deposited film's stress.", "gpa": 3.1}, "thermal_conductivity": {"method": "Calculated by the harmonic theory of Allen and Feldman, in r²SCAN+rVV10 without spin, by our plane-wave PAW DFT code. That relaxed each cell's atoms again at its volume, to 0.003 eV/Å, and found its force constants by perturbation theory, at 500 eV and the k-point (¼, ¼, ¼). They were interpolated to 4×4×4 wavevectors, with the long-ranged forces of the Born charges. A mode's diffusivity sums its couplings to the others by the heat flux, and we gave that sum's delta function a Gaussian's standard deviation of 1.3 to 1.4 meV, which is four spacings of the lower half of the modes. The modes have Bose–Einstein statistics, and the structure is frozen at every temperature. Anharmonicity, the long free paths of sound waves, any electrons' heat and a film's interfaces are left out.", "known_error": "It failed its check, and can read far too low. For 17 films of silicon nitride, silicon and carbon at room temperature, it gave a median 0.7 of the measured value, and 0.4 to 1.0 for eight in ten. It told them apart no better than one constant does. Hydrogenated silicon came out at a third of the measured value, and a bulk diamond-like carbon at under a tenth. Three carbon films read 0.8 to 1.5 at room temperature, and 0.4 to 0.9 at 100 K.", "numerical_tests": "In tests on ten networks' cells, more k-points moved the value at 300 K by 1% or less, and the Born charges' forces by up to 3%. Twice the atoms raised silicon's by 11%. VASP's force constants, with our own sum, agreed within about 1% in one cell.", "at_300_k_w_per_m_k": 0.58, "its_standard_error_over_the_cells": 0.01, "by_cell_at_300_k_w_per_m_k": {"1": 0.631, "2": 0.571, "3": 0.566, "4": 0.564, "5": 0.571, "6": 0.579}, "thermal_diffusivity_at_300_k_mm2_per_s": 0.318, "by_temperature_w_per_m_k": {"100 K": 0.317, "150 K": 0.422, "200 K": 0.492, "250 K": 0.543, "300 K": 0.58, "400 K": 0.63, "500 K": 0.659, "600 K": 0.678}}, "minimum_thermal_conductivity": {"method": "Cahill and Pohl's formula, for comparison, with the speeds of sound from Voigt's averages of VASP's r²SCAN+rVV10 elastic constants. For those a learned potential proposed how the ions follow a strain.", "known_error": "For 17 films, the value at 300 K was a median 0.75 of the measured one, and 0.55 to 1.5 for eight in ten. It told them apart no better than one constant does.", "longitudinal_and_transverse_speeds_km_per_s": [6.76, 3.81], "at_300_k_w_per_m_k": 1.2, "at_high_temperature_w_per_m_k": 1.5}, "thermodynamics": {"method": "Our harmonic sums over the same r²SCAN+rVV10 modes of our DFT code, at constant volume.", "known_error": "They weren't checked against measurements. They leave out anharmonicity, expansion, the glass transition and the configurational entropy.", "heat_capacity_j_per_g_k": {"100 K": 0.291, "150 K": 0.468, "200 K": 0.629, "250 K": 0.768, "300 K": 0.884, "400 K": 1.06, "500 K": 1.17, "600 K": 1.26}, "vibrational_entropy_at_300_k_j_per_k_and_mole_of_atoms": 12.0, "zero_point_energy_mev_per_atom": 139.0}, "vibrations": {"method": "Our sums over the same harmonic r²SCAN+rVV10 modes and Allen–Feldman diffusivities of our DFT code, with the cells pooled. A participation ratio is 1 where all atoms share a mode's energy equally.", "known_error": "They weren't checked against measurements. In four cells of various glasses, VASP's wavenumbers agreed within about 5 cm⁻¹ (root mean square). So small a cell describes the lowest band poorly, and overstates a localised mode's participation ratio.", "columns": ["per cent of the modes", "their mean diffusivity in mm²/s", "per cent of the conductivity at 300 K", "their mean participation ratio at Γ", "per cent of the infrared intensity at Γ, by the Born charges of every cell"], "by_wavenumber_per_cm": {"0 to 200": [15.8, 0.612, 55.0, 0.29, 0.6], "200 to 400": [18.1, 0.311, 28.1, 0.29, 2.2], "400 to 600": [19.0, 0.141, 10.2, 0.2, 7.4], "600 to 800": [15.5, 0.1, 4.0, 0.12, 24.5], "800 to 1000": [14.6, 0.113, 2.5, 0.15, 40.1], "1000 to 1200": [3.5, 0.056, 0.2, 0.07, 5.0], "1200 to 1400": [0.1, 0.0, 0.0, 0.01, 0.1], "1400 to 1600": [0.1, 0.038, 0.0, 0.01, 1.0], "1800 to 2000": [0.2, 0.012, 0.0, 0.01, 2.8], "2000 to 2200": [4.8, 0.005, 0.0, 0.01, 6.9], "2200 to 2400": [7.8, 0.006, 0.0, 0.01, 7.7], "2400 to 2600": [0.1, 0.0, 0.0, 0.01, 0.0], "3400 to 3600": [0.2, 0.0, 0.0, 0.01, 0.4]}}, "dielectric_response": {"method": "Perturbation theory in r²SCAN+rVV10 by our DFT code, on a shifted 2×2×2 mesh, with the ions' part from the harmonic modes at Γ. One soft mode can dominate that part in a cell, so these are medians over every cell.", "known_error": "These weren't checked against measurements, and defect levels in a quenched cell's gap can inflate them. In 16 cells the electronic constant was a median 7% above that of a method in VASP, and the static one 11%.", "electronic_dielectric_constant": 6.93, "static_dielectric_constant": 9.48, "mean_born_charges_e": {"H": -0.51, "N": -2.74, "Si": 1.37}}, "run_times": ["r²SCAN+rVV10 relaxation, perturbation theory with a field and Allen–Feldman sums in our DFT code, 6 runs (138 to 142 atoms): 1,951 to 3,028 s each on 16 vCPUs (AMD EPYC)."]}